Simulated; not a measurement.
{"series": "H in the O vacancy → the vacancy + H on a nearby anion, in a cell of charge +1, at the vacancy that O233 leaves in a stack of orthorhombic HfO₂(100) on amorphous SiO₂, and in stacks of the same bonding, by the share of Zr among Hf and Zr", "what_changes": "the share of Zr among Hf and Zr", "about": "These values are gathered from the members' own records, and the series may have further members that aren't given here. A pair of members is compared in the methods that have both. The methods disagree on it if two put it in opposite orders, each by more than any stated margin, and it's otherwise too close to tell if one is within that margin. Signs are counted likewise. A percentage is null where the mean size is within the margin. Agreement between methods doesn't show that they're right.", "quantities": [{"quantity": "the barrier from the start, in eV", "methods_and_checks": ["Plane-wave PAW DFT, with waves that fade out about a cutoff of 510 eV and end at 561, the one k-point (¼, ¼, ¼) and 0.01 eV of Gaussian smearing. A learned potential proposed each route, and r²SCAN and HSE06 each relaxed its ends and its elastic band, unless a member's note says otherwise. The other hybrids are single points on HSE06's path, and the other functionals on r²SCAN's. Each member has its own lowest route, so the partner atoms can differ, as well as what the series changes. A route has a start and an end. Each is this route's own local minimum, with the reactants or the products side by side, and their lowest form can lie well under it. Against 10 measured activation energies of H₂'s reaction with dangling bonds and of the H's loss, with zero-point terms, HSE06 was 0.35 eV off on average (16% of their size). That missed our marks, but beat predicting no change between like cases. The others' mean misses were: HISS 0.36 eV (17%), r²SCAN 0.39 eV (18%). At the Si and Ge of a channel, its barriers counted from H₂ in the gas were on average 0.33 eV too low (21%), and its energies to free an H atom 0.48 eV too high (18%). Some of the measured barriers count from H₂ dissolved in the oxide, which could move that first error by 0.1 eV (6%) either way. Those are all in Si, SiGe, SiC or SiO₂, and no other material's, passivant's or step's energy was checked."], "members": [{"member": "0%: a vacancy of O, with orthorhombic HfO₂", "HSE06": 1.25, "HISS": 1.44, "r²SCAN": 1.27}, {"member": "50%: a vacancy of O, with orthorhombic Hf₀.₅Zr₀.₅O₂", "note": "The two paths differ in whether Zr45–O225 and Hf46–H262 change, so some of the functionals' spread may come from that.", "HSE06": 1.3, "HISS": 1.49, "r²SCAN": 1.32}], "agreement": {"margin": 0.05, "all methods": {"on_each_member's_sign": {"agree": 2, "disagree": 0}, "on_each_pair's_order": {"agree": 0, "disagree": 0, "too_close_to_tell": 1}}, "HISS against HSE06": {"on_each_member's_sign": {"agree": 2, "disagree": 0}, "on_each_pair's_order": {"agree": 0, "disagree": 0, "too_close_to_tell": 1}, "mean_difference": 0.19, "mean_absolute_difference_as_percent_of_the_mean_size": 14.9, "mean_absolute_difference_in_changes_between_members_as_percent_of_their_mean_size": 0.0}, "r²SCAN against HSE06": {"on_each_member's_sign": {"agree": 2, "disagree": 0}, "on_each_pair's_order": {"agree": 0, "disagree": 0, "too_close_to_tell": 1}, "mean_difference": 0.02, "mean_absolute_difference_as_percent_of_the_mean_size": 1.6, "mean_absolute_difference_in_changes_between_members_as_percent_of_their_mean_size": 0.0}}}, {"quantity": "the reverse barrier, in eV", "methods_and_checks": ["Plane-wave PAW DFT, with waves that fade out about a cutoff of 510 eV and end at 561, the one k-point (¼, ¼, ¼) and 0.01 eV of Gaussian smearing. A learned potential proposed each route, and r²SCAN and HSE06 each relaxed its ends and its elastic band, unless a member's note says otherwise. The other hybrids are single points on HSE06's path, and the other functionals on r²SCAN's. Each member has its own lowest route, so the partner atoms can differ, as well as what the series changes. A route has a start and an end. Each is this route's own local minimum, with the reactants or the products side by side, and their lowest form can lie well under it. Against 10 measured activation energies of H₂'s reaction with dangling bonds and of the H's loss, with zero-point terms, HSE06 was 0.35 eV off on average (16% of their size). That missed our marks, but beat predicting no change between like cases. The others' mean misses were: HISS 0.36 eV (17%), r²SCAN 0.39 eV (18%). At the Si and Ge of a channel, its barriers counted from H₂ in the gas were on average 0.33 eV too low (21%), and its energies to free an H atom 0.48 eV too high (18%). Some of the measured barriers count from H₂ dissolved in the oxide, which could move that first error by 0.1 eV (6%) either way. Those are all in Si, SiGe, SiC or SiO₂, and no other material's, passivant's or step's energy was checked."], "members": [{"member": "0%: a vacancy of O, with orthorhombic HfO₂", "HSE06": 0.78, "HISS": 0.87, "r²SCAN": 0.68}, {"member": "50%: a vacancy of O, with orthorhombic Hf₀.₅Zr₀.₅O₂", "note": "The two paths differ in whether Zr45–O225 and Hf46–H262 change, so some of the functionals' spread may come from that.", "HSE06": 0.81, "HISS": 0.9, "r²SCAN": 0.71}], "agreement": {"margin": 0.05, "all methods": {"on_each_member's_sign": {"agree": 2, "disagree": 0}, "on_each_pair's_order": {"agree": 0, "disagree": 0, "too_close_to_tell": 1}}, "HISS against HSE06": {"on_each_member's_sign": {"agree": 2, "disagree": 0}, "on_each_pair's_order": {"agree": 0, "disagree": 0, "too_close_to_tell": 1}, "mean_difference": 0.09, "mean_absolute_difference_as_percent_of_the_mean_size": 11.3, "mean_absolute_difference_in_changes_between_members_as_percent_of_their_mean_size": null}, "r²SCAN against HSE06": {"on_each_member's_sign": {"agree": 2, "disagree": 0}, "on_each_pair's_order": {"agree": 0, "disagree": 0, "too_close_to_tell": 1}, "mean_difference": -0.1, "mean_absolute_difference_as_percent_of_the_mean_size": 12.6, "mean_absolute_difference_in_changes_between_members_as_percent_of_their_mean_size": null}}}, {"quantity": "the reaction energy, in eV", "methods_and_checks": ["Plane-wave PAW DFT, with waves that fade out about a cutoff of 510 eV and end at 561, the one k-point (¼, ¼, ¼) and 0.01 eV of Gaussian smearing. A learned potential proposed each route, and r²SCAN and HSE06 each relaxed its ends and its elastic band, unless a member's note says otherwise. The other hybrids are single points on HSE06's path, and the other functionals on r²SCAN's. Each member has its own lowest route, so the partner atoms can differ, as well as what the series changes. A route has a start and an end. Each is this route's own local minimum, with the reactants or the products side by side, and their lowest form can lie well under it. Against 10 measured activation energies of H₂'s reaction with dangling bonds and of the H's loss, with zero-point terms, HSE06 was 0.35 eV off on average (16% of their size). That missed our marks, but beat predicting no change between like cases. The others' mean misses were: HISS 0.36 eV (17%), r²SCAN 0.39 eV (18%). At the Si and Ge of a channel, its barriers counted from H₂ in the gas were on average 0.33 eV too low (21%), and its energies to free an H atom 0.48 eV too high (18%). Some of the measured barriers count from H₂ dissolved in the oxide, which could move that first error by 0.1 eV (6%) either way. Those are all in Si, SiGe, SiC or SiO₂, and no other material's, passivant's or step's energy was checked."], "members": [{"member": "0%: a vacancy of O, with orthorhombic HfO₂", "HSE06": 0.47, "HISS": 0.57, "r²SCAN": 0.59}, {"member": "50%: a vacancy of O, with orthorhombic Hf₀.₅Zr₀.₅O₂", "note": "The two paths differ in whether Zr45–O225 and Hf46–H262 change, so some of the functionals' spread may come from that.", "HSE06": 0.5, "HISS": 0.59, "r²SCAN": 0.6}], "agreement": {"margin": 0.05, "all methods": {"on_each_member's_sign": {"agree": 2, "disagree": 0}, "on_each_pair's_order": {"agree": 0, "disagree": 0, "too_close_to_tell": 1}}, "HISS against HSE06": {"on_each_member's_sign": {"agree": 2, "disagree": 0}, "on_each_pair's_order": {"agree": 0, "disagree": 0, "too_close_to_tell": 1}, "mean_difference": 0.095, "mean_absolute_difference_as_percent_of_the_mean_size": 19.6, "mean_absolute_difference_in_changes_between_members_as_percent_of_their_mean_size": null}, "r²SCAN against HSE06": {"on_each_member's_sign": {"agree": 2, "disagree": 0}, "on_each_pair's_order": {"agree": 0, "disagree": 0, "too_close_to_tell": 1}, "mean_difference": 0.11, "mean_absolute_difference_as_percent_of_the_mean_size": 22.7, "mean_absolute_difference_in_changes_between_members_as_percent_of_their_mean_size": null}}}]}